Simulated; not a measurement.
{"material": "amorphous Fe₆₅Nb₂₀Si₁₅", "nominal_atomic_percent": {"Fe": 65.0, "Nb": 20.0, "Si": 15.0}, "how_its_cells_were_made": "The learned potential PET-OMat-S 1.0 cooled 4 melts of about 100 atoms (starting temperature 1900 to 2000 K) at 21 to 22 K/ps, with its pressure corrected to DFT's, to 45% of their starting temperature, and then to 300 K in a few ps. VASP, in r²SCAN at one k-point, with collinear spin from a ferromagnetic start, then relaxed each glass's atoms and volume at 0 K. So fast a quench leaves more disorder than a real glass has, and the composition may really crystallise or unmix.", "cell": "Number 3 of 4. One cell's values scatter about the glass's.", "atoms_in_the_cell": {"Fe": 65, "Nb": 20, "Si": 15}, "structure": {"method": "A learned potential's quench, relaxed in r²SCAN by VASP.", "cubic_cell_side_angstrom": 10.947, "positions_angstrom": {"Fe": [[4.43, 9.39, 5.42], [8.45, 6.88, 9.77], [10.91, 4.98, 4.96], [4.28, 9.37, 7.99], [1.64, 4.52, 3.3], [6.26, 8.98, 3.19], [0.11, 9.16, 7.92], [6.88, 8.35, 8.86], [7.86, 5.88, 1.11], [5.76, 4.58, 0.67], [5.82, 7.05, 4.77], [8.77, 4.74, 3.77], [2.29, 5.0, 5.58], [7.88, 2.46, 3.89], [10.58, 2.95, 3.05], [9.11, 7.77, 7.47], [2.92, 5.5, 7.77], [6.3, 8.63, 6.57], [3.27, 3.15, 6.81], [5.69, 2.28, 4.69], [5.39, 6.89, 1.66], [5.35, 2.63, 2.15], [3.57, 5.8, 10.46], [2.55, 3.57, 9.16], [5.64, 2.49, 7.0], [8.47, 0.51, 0.16], [0.69, 6.73, 6.89], [6.68, 0.37, 1.88], [10.35, 5.11, 2.04], [7.23, 8.34, 0.73], [2.08, 10.47, 8.49], [7.82, 1.73, 6.28], [4.93, 4.91, 5.97], [1.5, 2.55, 4.79], [2.61, 2.29, 2.22], [9.3, 0.47, 4.74], [3.57, 7.23, 6.1], [3.46, 10.02, 10.32], [7.8, 1.02, 8.69], [7.81, 6.99, 3.2], [7.66, 4.61, 9.97], [2.95, 8.06, 0.77], [3.73, 3.4, 4.14], [2.4, 7.81, 8.85], [10.26, 6.97, 3.66], [10.55, 2.08, 0.75], [8.13, 8.45, 5.12], [7.45, 4.18, 5.69], [1.03, 9.22, 10.45], [9.63, 5.16, 8.05], [4.79, 6.94, 8.19], [2.45, 10.31, 1.63], [0.19, 3.15, 9.45], [1.58, 7.13, 4.55], [10.67, 7.36, 9.3], [0.75, 3.84, 7.05], [3.71, 4.78, 1.89], [4.39, 0.86, 0.76], [1.68, 6.57, 2.17], [9.74, 2.28, 7.62], [10.62, 10.46, 0.95], [0.96, 5.37, 9.04], [2.22, 9.98, 4.41], [9.08, 9.29, 9.89], [4.82, 8.14, 10.27]], "Nb": [[6.35, 2.27, 10.52], [8.95, 9.46, 2.79], [10.54, 0.45, 9.3], [7.07, 6.06, 7.47], [9.99, 7.59, 0.98], [6.16, 4.76, 3.36], [1.37, 4.12, 0.62], [8.65, 10.23, 7.17], [3.62, 0.72, 6.15], [4.2, 0.44, 3.36], [5.05, 4.27, 8.8], [0.63, 0.49, 3.15], [0.51, 0.42, 6.3], [3.63, 8.33, 3.24], [4.21, 1.31, 8.94], [6.22, 10.4, 10.09], [8.18, 3.3, 1.45], [10.67, 8.99, 5.23], [1.9, 1.23, 10.76], [6.77, 10.8, 4.79]], "Si": [[9.86, 2.84, 5.34], [6.0, 0.0, 7.37], [7.57, 3.43, 8.03], [9.02, 6.27, 5.63], [3.87, 3.14, 0.12], [9.08, 1.03, 2.38], [8.97, 2.61, 9.95], [4.94, 9.53, 1.31], [9.92, 5.13, 10.59], [1.67, 1.76, 8.09], [0.78, 8.8, 2.7], [1.31, 6.7, 10.85], [2.13, 9.1, 6.57], [6.19, 6.36, 10.16], [3.75, 5.87, 3.97]]}}, "density": {"method": "The volume that VASP's r²SCAN gave after the learned potential's quench.", "known_error": "Against 31 measured amorphous metals it was 3% high on average, and its root-mean-square error in a change was 9%.", "g_per_cm3": 7.48}}